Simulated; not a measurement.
{"material": "Sb(0001) on Li₂CO₃(001) (zabuyelite structure)", "family": "metal films on oxides and halides", "design": {"metal": "Sb(0001)", "substrate": "Li2CO3(001)"}, "interface": "Sb(0001) on Li₂CO₃(001) (zabuyelite structure)", "metal_structure": "α-arsenic", "model": "A clean film on a clean face, at 0 K. It is strained to a common cell with at least six of its atoms to a layer, and never to a smaller one or a multiple of that, even where the two lattices match, so it usually meets the face at many different sites. The work of adhesion is the work to part them, or twice the metal's surface energy if that is less. The contact angle follows from it by the Young–Dupré equation.", "method": "r²SCAN+rVV10 with PAW, in the DFT code. The learned potential PET-MAD searched for the face's reconstruction and the film's placing, and DFT relaxed the lowest that it found, with the ceramic's lower half held and the film's outer layers rigid. There is no dipole correction. Each material's crystal, the ceramic's surface energy and the metal's were calculated once beforehand, and aren't among this design's timed runs. The crystals are from the DFT code, and a surface energy whose method isn't given above is from the DFT code.", "check_against_measurements": {"summary": "The work of adhesion was compared with published wetting, mostly read at second hand (Harding 1970, Ogino 1973, Li 1992, Gladkikh 2015, and others). Nearly all is of liquid drops, whose works were divided by 0.78, the median ratio of the liquids' measured tensions to the calculated surface energies. On 46 pairs, changes were 0.73 J/m² off, against 0.84 for predicting none, but changes of substrate alone were no better than predicting none, and Fe, Co and Ni on silica came out about 1 J/m² too low. So the least change is supported only for a change of metal. A single contact angle, fitted to all pairs, does better, at 0.60. Pairs that reacted in the laboratory were left out, though some are allowed here, such as Ti on MgO. The angle was not scored, and the height and the barrier are unchecked. Three pairs that were found later, on Y₂O₃ and BaTiO₃, were missed by 0.4 to 0.6 J/m², and leave those figures nearly as they are. Only 16 of the listed crystals were compared, so the rest are unchecked, as are films of Sb, Bi and compounds.", "properties": {"work of adhesion": {"bar": "missed, with an error in a change of 0.73 J/m² where at most 0.45 was allowed, and 73% of signs right where 80% were needed", "least_change_taken_as_resolved": "0.8 J/m²"}}, "failed": {"a work of adhesion's change between two substrates": "an error in a change of 0.68 J/m², against a bar of 0.45 and 0.60 for predicting no change"}}, "work_of_adhesion_J_per_m2": 0.22, "work_to_part_J_per_m2": 0.22, "work_to_part_before_sides_relax_J_per_m2": 0.22, "work_to_part_by_PET_MAD_J_per_m2": 0.1, "given_back_as_sides_relax_J_per_m2": {"film": 0.0, "ceramic": 0.0}, "contact_angle_degrees": 106, "metal_surface_energy_J_per_m2": 0.3, "ceramic_surface_energy_mean_of_both_faces_J_per_m2": 0.36, "first_layer_above_highest_ceramic_atom_angstrom": 3.08, "first_layer_to_nearest_ceramic_atom": {"Sb–Li": {"least_angstrom": 3.17, "mean_angstrom": 3.65, "film_atoms": 9, "film_atoms_near_the_least": 3, "near_means_within_angstrom": 0.35}, "Sb–O": {"least_angstrom": 3.4, "mean_angstrom": 3.57, "film_atoms": 9, "film_atoms_near_the_least": 9, "near_means_within_angstrom": 0.35}, "Sb–C": {"least_angstrom": 3.56, "mean_angstrom": 3.88, "film_atoms": 9, "film_atoms_near_the_least": 4, "near_means_within_angstrom": 0.35}}, "in_the_top_angstrom_of_a_cell_of_the_bare_face": "3 O, 2 Li and 1 C", "area_angstrom2": 144.2, "film_principal_strains": [0.0109, -0.0226], "angle_as_laid_between_film_shortest_in_plane_bond_and_face_shortest_repeat_degrees": 19.2, "k_mesh": [3, 2, 1], "electron_barrier_with_HSE06_edges_eV": 3.91, "ceramic_HSE06_gap_on_its_mesh_eV": 7.2, "barrier_range_over_the_middle_atoms_eV": 0.07, "barrier_definition": "The bulk's HSE06 conduction edge, lined up on the electrostatic potential at the slab's middle atoms, less the slab's r²SCAN+rVV10 Fermi level. The range is the span of those atoms' line-ups. That span is between single sites of a thin, relaxed slab, and isn't the mean's error. In 173 test designs the innermost atoms alone moved the mean by at most about 0.25 eV.", "crystals": ["Li₂CO₃ is indexed in C2/c, with a = 8.307 Å, b = 4.961 Å, c = 6.047 Å, β = 114.2°, as DFT relaxed it. It started from the Crystallography Open Database's entry 9009642, which PET-MAD relaxed first.", "Sb is indexed in R-3m, with a = 4.328 Å, c = 11.344 Å, as DFT relaxed it. It started from the Crystallography Open Database's entry 9009655, which PET-MAD relaxed first."], "structure_relaxed_by_PET_MAD": {"cell_angstrom": [[9.427, 8.518, 0.0], [-12.219, 4.259, 0.0], [0.0, 0.0, 32.33]], "elements": ["Li", "Li", "Li", "Li", "Li", "Li", "Li", "O", "O", "O", "O", "O", "O", "O", "C", "C", "C", "C", "C", "C", "C", "O", "O", "O", "O", "O", "O", "O", "O", "O", "O", "O", "O", "O", "O", "Li", "Li", "Li", "Li", "Li", "Li", "Li", "Li", "Li", "Li", "Li", "Li", "Li", "Li", "O", "O", "O", "O", "O", "O", "O", "C", "C", "C", "C", "C", "C", "C", "O", "O", "O", "O", "O", "O", "O", "O", "O", "O", "O", "O", "O", "O", "Li", "Li", "Li", "Li", "Li", "Li", "Li", "Li", "Li", "Li", "Li", "Li", "Li", "Li", "O", "O", "O", "O", "O", "O", "O", "C", "C", "C", "C", "C", "C", "C", "O", "O", "O", "O", "O", "O", "O", "O", "O", "O", "O", "O", "O", "O", "Li", "Li", "Li", "Li", "Li", "Li", "Li", "Li", "Li", "Li", "Li", "Li", "Li", "Li", "O", "O", "O", "O", "O", "O", "O", "C", "C", "C", "C", "C", "C", "C", "O", "O", "O", "O", "O", "O", "O", "O", "O", "O", "O", "O", "O", "O", "Li", "Li", "Li", "Li", "Li", "Li", "Li", "Sb", "Sb", "Sb", "Sb", "Sb", "Sb", "Sb", "Sb", "Sb", "Sb", "Sb", "Sb", "Sb", "Sb", "Sb", "Sb", "Sb", "Sb", "Sb", "Sb", "Sb", "Sb", "Sb", "Sb", "Sb", "Sb", "Sb", "Sb", "Sb", "Sb", "Sb", "Sb", "Sb", "Sb", "Sb", "Sb", "Sb", "Sb", "Sb", "Sb", "Sb", "Sb", "Sb", "Sb", "Sb", "Sb", "Sb", "Sb", "Sb", "Sb", "Sb", "Sb", "Sb", "Sb"], "positions_angstrom": [[-4.203, 6.586, 5.521], [-1.909, 10.845, 5.521], [0.635, 6.586, 5.521], [-6.498, 2.327, 5.521], [-9.041, 6.586, 5.521], [5.472, 6.586, 5.521], [-1.66, 2.327, 5.521], [-4.88, 8.308, 5.5], [-2.585, 12.568, 5.5], [-0.042, 8.308, 5.5], [-7.174, 4.049, 5.5], [2.502, 4.049, 5.5], [4.796, 8.308, 5.5], [-2.336, 4.049, 5.5], [-6.591, 5.158, 5.733], [-4.296, 9.418, 5.733], [-1.753, 5.158, 5.733], [0.542, 9.418, 5.733], [0.791, 0.899, 5.733], [3.085, 5.158, 5.733], [5.38, 9.418, 5.733], [-2.393, 6.263, 5.687], [-0.099, 10.522, 5.687], [2.445, 6.263, 5.687], [-4.688, 2.003, 5.687], [-7.231, 6.263, 5.687], [-4.937, 10.522, 5.687], [0.15, 2.003, 5.687], [-5.324, 5.168, 6.04], [-3.03, 9.427, 6.04], [-0.486, 5.168, 6.04], [1.808, 9.427, 6.04], [-10.162, 5.168, 6.04], [4.352, 5.168, 6.04], [6.646, 9.427, 6.04], [-1.78, 7.97, 6.153], [-8.913, 3.711, 6.153], [3.058, 7.97, 6.153], [-4.075, 3.711, 6.153], [-6.618, 7.97, 6.153], [7.896, 7.97, 6.153], [0.763, 3.711, 6.153], [-5.063, 5.33, 8.017], [-2.769, 9.59, 8.017], [-0.225, 5.33, 8.017], [2.069, 9.59, 8.017], [-9.901, 5.33, 8.017], [4.613, 5.33, 8.017], [-2.52, 1.071, 8.017], [-1.497, 8.151, 8.146], [-8.629, 3.892, 8.146], [3.341, 8.151, 8.146], [-3.791, 3.892, 8.146], [-6.335, 8.151, 8.146], [8.179, 8.151, 8.146], [1.046, 3.892, 8.146], [-5.085, 8.139, 8.468], [-2.791, 12.398, 8.468], [-0.247, 8.139, 8.468], [-7.38, 3.88, 8.468], [2.296, 3.88, 8.468], [4.591, 8.139, 8.468], [-2.542, 3.88, 8.468], [-4.427, 7.048, 8.451], [-2.132, 11.307, 8.451], [0.411, 7.048, 8.451], [-6.721, 2.788, 8.451], [2.955, 2.788, 8.451], [5.249, 7.048, 8.451], [-1.883, 2.788, 8.451], [-6.797, 4.982, 8.811], [-4.503, 9.242, 8.811], [-1.959, 4.982, 8.811], [0.335, 9.242, 8.811], [0.584, 0.723, 8.811], [2.879, 4.982, 8.811], [5.173, 9.242, 8.811], [-2.626, 6.793, 8.936], [-0.331, 11.053, 8.936], [2.212, 6.793, 8.936], [-4.92, 2.534, 8.936], [-7.464, 6.793, 8.936], [7.05, 6.793, 8.936], [-0.082, 2.534, 8.936], [-6.454, 5.14, 10.781], [-4.169, 9.401, 10.788], [-1.612, 5.147, 10.771], [0.678, 9.402, 10.772], [0.924, 0.883, 10.78], [3.218, 5.144, 10.779], [5.507, 9.402, 10.78], [-2.279, 6.961, 10.918], [0.001, 11.216, 10.912], [2.546, 6.956, 10.912], [-4.582, 2.706, 10.918], [-7.125, 6.954, 10.91], [7.382, 6.959, 10.917], [0.256, 2.697, 10.908], [-1.712, 8.058, 11.299], [-8.849, 3.791, 11.29], [3.128, 8.056, 11.263], [-4.003, 3.802, 11.286], [-6.548, 8.051, 11.278], [7.962, 8.055, 11.283], [0.836, 3.795, 11.272], [-4.674, 4.886, 11.356], [-2.393, 9.135, 11.369], [0.169, 4.881, 11.319], [2.47, 9.147, 11.278], [-9.525, 4.871, 11.372], [5.004, 4.877, 11.321], [7.291, 9.139, 11.347], [-5.3, 8.044, 11.603], [-3.002, 12.308, 11.583], [-0.46, 8.062, 11.613], [-7.594, 3.787, 11.588], [2.087, 3.786, 11.585], [4.375, 8.046, 11.595], [-2.747, 3.799, 11.584], [-4.011, 6.62, 11.713], [-1.726, 10.869, 11.709], [0.815, 6.612, 11.713], [-6.319, 2.344, 11.714], [-8.856, 6.61, 11.7], [5.649, 6.605, 11.712], [-1.475, 2.358, 11.686], [-5.01, 8.199, 13.622], [-2.69, 12.463, 13.596], [-0.162, 8.217, 13.634], [-7.291, 3.942, 13.595], [2.376, 3.945, 13.601], [4.658, 8.198, 13.595], [-2.448, 3.952, 13.596], [-3.739, 6.76, 13.72], [-1.43, 11.009, 13.7], [1.082, 6.756, 13.71], [-6.05, 2.476, 13.708], [-8.582, 6.755, 13.704], [5.923, 6.744, 13.716], [-1.205, 2.489, 13.688], [-2.486, 6.76, 14.068], [-0.18, 11.015, 14.059], [2.344, 6.758, 14.022], [-4.786, 2.483, 14.014], [-7.322, 6.758, 14.02], [7.189, 6.749, 14.011], [0.054, 2.499, 14.008], [-6.676, 5.656, 14.026], [-4.395, 9.903, 14.076], [-1.855, 5.65, 14.13], [0.448, 9.909, 14.166], [0.698, 1.398, 14.068], [2.985, 5.653, 14.033], [-4.153, 1.377, 14.088], [-1.896, 7.863, 14.317], [-9.02, 3.607, 14.284], [2.932, 7.858, 14.289], [-4.192, 3.594, 14.215], [-6.742, 7.858, 14.305], [7.787, 7.858, 14.211], [0.637, 3.61, 14.241], [-4.869, 5.304, 14.072], [-2.579, 9.578, 14.142], [-0.039, 5.33, 14.189], [2.272, 9.595, 14.319], [-9.712, 5.312, 14.095], [4.791, 5.323, 14.207], [-2.34, 1.042, 14.072], [-10.22, 18.4, 17.527], [-2.077, 15.55, 17.55], [-13.369, 15.561, 17.529], [-6.144, 16.971, 17.568], [-5.229, 12.716, 17.573], [-7.081, 21.231, 17.543], [-9.29, 14.132, 17.588], [1.07, 18.392, 17.567], [-3.01, 19.796, 17.549], [-10.951, 16.033, 19.057], [-2.792, 13.173, 19.075], [-4.652, 21.7, 19.05], [-6.864, 14.607, 19.094], [3.495, 18.85, 19.082], [-7.803, 18.861, 19.07], [-0.59, 20.27, 19.076], [0.354, 16.01, 19.071], [-3.718, 17.435, 19.086], [2.825, 16.453, 21.538], [-1.248, 17.873, 21.538], [-0.318, 13.614, 21.538], [-5.321, 19.293, 21.538], [-4.391, 15.034, 21.538], [-3.46, 10.774, 21.538], [-8.464, 16.453, 21.538], [-7.533, 12.194, 21.538], [-11.606, 13.614, 21.538], [-10.132, 18.346, 23.048], [-1.986, 15.507, 23.048], [-13.274, 15.507, 23.048], [-6.059, 16.927, 23.048], [-5.128, 12.667, 23.048], [-6.989, 21.186, 23.048], [-9.201, 14.087, 23.048], [1.157, 18.346, 23.048], [-2.916, 19.766, 23.048], [-10.869, 15.98, 25.319], [-2.723, 13.141, 25.319], [-4.584, 21.659, 25.319], [-6.796, 14.56, 25.319], [3.562, 18.82, 25.319], [-7.727, 18.82, 25.319], [-0.511, 20.239, 25.319], [0.42, 15.98, 25.319], [-3.654, 17.4, 25.319], [2.825, 16.453, 26.83], [-1.248, 17.873, 26.83], [-0.318, 13.614, 26.83], [-5.321, 19.293, 26.83], [-4.391, 15.034, 26.83], [-3.46, 10.774, 26.83], [-8.464, 16.453, 26.83], [-7.533, 12.194, 26.83], [-11.606, 13.614, 26.83]]}, "structure_relaxed_by_DFT": {"cell_angstrom": [[9.427, 8.518, 0.0], [-12.219, 4.259, 0.0], [0.0, 0.0, 32.33]], "elements": ["Li", "Li", "Li", "Li", "Li", "Li", "Li", "O", "O", "O", "O", "O", "O", "O", "C", "C", "C", "C", "C", "C", "C", "O", "O", "O", "O", "O", "O", "O", "O", "O", "O", "O", "O", "O", "O", "Li", "Li", "Li", "Li", "Li", "Li", "Li", "Li", "Li", "Li", "Li", "Li", "Li", "Li", "O", "O", "O", "O", "O", "O", "O", "C", "C", "C", "C", "C", "C", "C", "O", "O", "O", "O", "O", "O", "O", "O", "O", "O", "O", "O", "O", "O", "Li", "Li", "Li", "Li", "Li", "Li", "Li", "Li", "Li", "Li", "Li", "Li", "Li", "Li", "O", "O", "O", "O", "O", "O", "O", "C", "C", "C", "C", "C", "C", "C", "O", "O", "O", "O", "O", "O", "O", "O", "O", "O", "O", "O", "O", "O", "Li", "Li", "Li", "Li", "Li", "Li", "Li", "Li", "Li", "Li", "Li", "Li", "Li", "Li", "O", "O", "O", "O", "O", "O", "O", "C", "C", "C", "C", "C", "C", "C", "O", "O", "O", "O", "O", "O", "O", "O", "O", "O", "O", "O", "O", "O", "Li", "Li", "Li", "Li", "Li", "Li", "Li", "Sb", "Sb", "Sb", "Sb", "Sb", "Sb", "Sb", "Sb", "Sb", "Sb", "Sb", "Sb", "Sb", "Sb", "Sb", "Sb", "Sb", "Sb", "Sb", "Sb", "Sb", "Sb", "Sb", "Sb", "Sb", "Sb", "Sb", "Sb", "Sb", "Sb", "Sb", "Sb", "Sb", "Sb", "Sb", "Sb", "Sb", "Sb", "Sb", "Sb", "Sb", "Sb", "Sb", "Sb", "Sb", "Sb", "Sb", "Sb", "Sb", "Sb", "Sb", "Sb", "Sb", "Sb"], "positions_angstrom": [[-4.203, 6.586, 5.521], [-1.909, 10.845, 5.521], [0.635, 6.586, 5.521], [-6.498, 2.327, 5.521], [-9.041, 6.586, 5.521], [5.472, 6.586, 5.521], [-1.66, 2.327, 5.521], [-4.88, 8.308, 5.5], [-2.585, 12.568, 5.5], [-0.042, 8.308, 5.5], [-7.174, 4.049, 5.5], [2.502, 4.049, 5.5], [4.796, 8.308, 5.5], [-2.336, 4.049, 5.5], [-6.591, 5.158, 5.733], [-4.296, 9.418, 5.733], [-1.753, 5.158, 5.733], [0.542, 9.418, 5.733], [0.791, 0.899, 5.733], [3.085, 5.158, 5.733], [5.38, 9.418, 5.733], [-2.393, 6.263, 5.687], [-0.099, 10.522, 5.687], [2.445, 6.263, 5.687], [-4.688, 2.003, 5.687], [-7.231, 6.263, 5.687], [-4.937, 10.522, 5.687], [0.15, 2.003, 5.687], [-5.324, 5.168, 6.04], [-3.03, 9.427, 6.04], [-0.486, 5.168, 6.04], [1.808, 9.427, 6.04], [-10.162, 5.168, 6.04], [4.352, 5.168, 6.04], [6.646, 9.427, 6.04], [-1.78, 7.97, 6.153], [-8.913, 3.711, 6.153], [3.058, 7.97, 6.153], [-4.075, 3.711, 6.153], [-6.618, 7.97, 6.153], [7.896, 7.97, 6.153], [0.763, 3.711, 6.153], [-5.063, 5.33, 8.017], [-2.769, 9.59, 8.017], [-0.225, 5.33, 8.017], [2.069, 9.59, 8.017], [-9.901, 5.33, 8.017], [4.613, 5.33, 8.017], [-2.52, 1.071, 8.017], [-1.497, 8.151, 8.146], [-8.629, 3.892, 8.146], [3.341, 8.151, 8.146], [-3.791, 3.892, 8.146], [-6.335, 8.151, 8.146], [8.179, 8.151, 8.146], [1.046, 3.892, 8.146], [-5.085, 8.139, 8.468], [-2.791, 12.398, 8.468], [-0.247, 8.139, 8.468], [-7.38, 3.88, 8.468], [2.296, 3.88, 8.468], [4.591, 8.139, 8.468], [-2.542, 3.88, 8.468], [-4.427, 7.048, 8.451], [-2.132, 11.307, 8.451], [0.411, 7.048, 8.451], [-6.721, 2.788, 8.451], [2.955, 2.788, 8.451], [5.249, 7.048, 8.451], [-1.883, 2.788, 8.451], [-6.797, 4.982, 8.811], [-4.503, 9.242, 8.811], [-1.959, 4.982, 8.811], [0.335, 9.242, 8.811], [0.584, 0.723, 8.811], [2.879, 4.982, 8.811], [5.173, 9.242, 8.811], [-2.626, 6.793, 8.936], [-0.331, 11.053, 8.936], [2.212, 6.793, 8.936], [-4.92, 2.534, 8.936], [-7.464, 6.793, 8.936], [7.05, 6.793, 8.936], [-0.082, 2.534, 8.936], [-6.432, 5.148, 10.772], [-4.147, 9.409, 10.77], [-1.588, 5.148, 10.756], [0.702, 9.406, 10.756], [0.948, 0.892, 10.758], [3.242, 5.151, 10.767], [5.533, 9.404, 10.764], [-2.258, 6.955, 10.894], [0.027, 11.209, 10.886], [2.576, 6.956, 10.889], [-4.557, 2.701, 10.901], [-7.102, 6.956, 10.885], [7.399, 6.954, 10.901], [0.267, 2.695, 10.893], [-1.682, 8.061, 11.238], [-8.815, 3.792, 11.228], [3.156, 8.06, 11.231], [-3.974, 3.803, 11.244], [-6.521, 8.058, 11.232], [7.99, 8.059, 11.224], [0.862, 3.798, 11.216], [-4.636, 4.892, 11.281], [-2.349, 9.147, 11.261], [0.214, 4.894, 11.227], [2.5, 9.151, 11.232], [-9.474, 4.883, 11.256], [5.041, 4.889, 11.25], [7.335, 9.151, 11.239], [-5.272, 8.045, 11.56], [-2.974, 12.306, 11.525], [-0.432, 8.057, 11.558], [-7.563, 3.778, 11.538], [2.115, 3.777, 11.523], [4.403, 8.05, 11.568], [-2.719, 3.794, 11.548], [-3.992, 6.619, 11.677], [-1.705, 10.867, 11.664], [0.838, 6.61, 11.673], [-6.296, 2.339, 11.683], [-8.834, 6.603, 11.667], [5.666, 6.604, 11.701], [-1.463, 2.346, 11.676], [-4.992, 8.229, 13.56], [-2.673, 12.5, 13.507], [-0.143, 8.242, 13.555], [-7.275, 3.965, 13.522], [2.396, 3.975, 13.511], [4.678, 8.217, 13.568], [-2.434, 3.973, 13.544], [-3.729, 6.785, 13.663], [-1.423, 11.041, 13.633], [1.096, 6.783, 13.646], [-6.042, 2.49, 13.657], [-8.572, 6.787, 13.656], [5.937, 6.761, 13.69], [-1.207, 2.502, 13.672], [-2.47, 6.789, 13.986], [-0.167, 11.047, 13.974], [2.362, 6.785, 13.945], [-4.778, 2.505, 13.962], [-7.303, 6.791, 13.942], [7.213, 6.778, 13.946], [0.066, 2.532, 13.933], [-6.651, 5.694, 13.902], [-4.363, 9.935, 14.006], [-1.836, 5.68, 14.048], [0.462, 9.94, 14.074], [0.723, 1.437, 13.982], [3.011, 5.685, 13.922], [-4.14, 1.403, 14.064], [-1.882, 7.896, 14.22], [-9.007, 3.641, 14.195], [2.941, 7.882, 14.239], [-4.19, 3.623, 14.142], [-6.726, 7.888, 14.242], [7.806, 7.892, 14.12], [0.643, 3.653, 14.127], [-4.853, 5.346, 14.081], [-2.548, 9.627, 14.178], [-0.022, 5.381, 14.214], [2.277, 9.622, 14.307], [-9.688, 5.364, 14.162], [4.807, 5.36, 14.256], [-2.322, 1.088, 14.218], [-10.229, 18.374, 17.388], [-2.063, 15.532, 17.421], [-13.37, 15.555, 17.39], [-6.11, 16.971, 17.378], [-5.213, 12.731, 17.406], [-7.075, 21.214, 17.339], [-9.28, 14.15, 17.4], [1.082, 18.374, 17.381], [-2.983, 19.795, 17.356], [-10.945, 16.015, 18.924], [-2.792, 13.168, 18.943], [-4.656, 21.679, 18.876], [-6.858, 14.619, 18.922], [3.509, 18.844, 18.894], [-7.787, 18.857, 18.89], [-0.57, 20.276, 18.888], [0.366, 16.014, 18.927], [-3.703, 17.448, 18.926], [2.826, 16.461, 21.246], [-1.248, 17.88, 21.246], [-0.317, 13.621, 21.246], [-5.321, 19.3, 21.246], [-4.39, 15.041, 21.246], [-3.459, 10.782, 21.246], [-8.463, 16.461, 21.246], [-7.532, 12.201, 21.246], [-11.605, 13.621, 21.246], [-10.131, 18.354, 22.757], [-1.985, 15.514, 22.757], [-13.273, 15.514, 22.757], [-6.058, 16.934, 22.757], [-5.127, 12.675, 22.757], [-6.989, 21.193, 22.757], [-9.2, 14.094, 22.757], [1.158, 18.354, 22.757], [-2.916, 19.773, 22.757], [-10.868, 15.987, 25.028], [-2.722, 13.148, 25.028], [-4.584, 21.666, 25.028], [-6.795, 14.568, 25.028], [3.563, 18.827, 25.028], [-7.726, 18.827, 25.028], [-0.51, 20.247, 25.028], [0.42, 15.987, 25.028], [-3.653, 17.407, 25.028], [2.826, 16.461, 26.538], [-1.248, 17.88, 26.538], [-0.317, 13.621, 26.538], [-5.321, 19.3, 26.538], [-4.39, 15.041, 26.538], [-3.459, 10.782, 26.538], [-8.463, 16.461, 26.538], [-7.532, 12.201, 26.538], [-11.605, 13.621, 26.538]]}, "run_times": ["search of a film's placings with PET-MAD (222 atoms): 160 s on 16 vCPUs (AMD EPYC).", "r²SCAN+rVV10 relaxation of a slab, 5 runs (54 to 222 atoms): 49 to 419 s each on 16 vCPUs (AMD EPYC, Intel Xeon).", "r²SCAN+rVV10 relaxation of a joined cell (222 atoms): 598 s on 32 vCPUs (Intel Xeon).", "r²SCAN+rVV10 relaxation of a bare slab, 2 runs (168 atoms): 149 to 329 s each on 16 vCPUs (AMD EPYC, Intel Xeon).", "r²SCAN+rVV10 relaxation of a bare film in the DFT code, 2 runs (54 atoms): 68 to 80 s each on 16 vCPUs (AMD EPYC).", "r²SCAN+rVV10 single point of a crystal (12 atoms): 3 s on 16 vCPUs (AMD EPYC).", "HSE06 single point of a crystal (12 atoms): 8 s on 16 vCPUs (AMD EPYC).", "r²SCAN+rVV10 single point of a joined cell (222 atoms): 104 s on 32 vCPUs (AMD EPYC)."]}